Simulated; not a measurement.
{"formula": "BiS2", "space_group": "C2/m", "property": "electronic permittivity and Born charges", "method": {"name": "HSE06 perturbation theory, with the ions held, on the structure from r²SCAN+rVV10", "program": "dft", "known_error": "In our tests of HSE06 on 19 crystals without moments, the electronic permittivity was typically 2% from the measured one, and at worst 35% too low."}, "notes": ["The indices and the reflectance, at normal incidence, hold well below the gap and above the vibrations, and the polarisability is by Clausius and Mossotti's relation. A single permittivity is a mean over directions, and the single index and the reflectance follow from the mean electronic permittivity. The principal indices are listed lowest first, and the birefringence is their spread.", "Tensors have x along a and y in the plane of a and b, and a Born tensor is that of the atom at its site's listed position, with a row for each direction of the field. An element's sites are numbered in the structure's order.", "The structure's stability wasn't tested in HSE06.", "The values leave out spin–orbit coupling.", "The remaining notes are on the crystal's structure and ground state.", "A crystal with this formula and space group has been made, but this one began from another, predicted structure, and needn't have the same arrangement of atoms.", "Without spin–orbit coupling, the gap in r²SCAN+rVV10 of a compound of Pb, Bi or Po can be far wider than the real one, as it is in PbTe and Bi₂Te₃.", "With spin–orbit coupling a gap in r²SCAN+rVV10 is usually too narrow, so it needn't be nearer the real one than the gap without."], "caution": "Some of these results are doubtful; see the notes after them.", "structure": {"cell": {"a": 14.992, "b": 4.052, "c": 5.616, "beta": 110.62}, "sites": [["Bi", "4i", 0.1539, 0, 0.0991], ["S", "4i", 0.2122, 0, 0.7136], ["S", "4i", 0.4789, 0, 0.1613]], "relaxed_in": "r²SCAN+rVV10", "starting_structure": "a calculated one from the Alexandria database"}, "values": {"electronic_permittivity": 8.45, "refractive_index": 2.91, "principal_refractive_indices": [2.534, 2.995, 3.158], "birefringence": 0.624, "reflectance_below_the_gap": 0.238, "electronic_polarisability_Å3_per_formula_unit": 13.6, "electronic_permittivity_tensor": [[8.93, 0, -0.33], [0, 9.97, 0], [-0.33, 0, 6.47]], "born_charges_e": [{"site": "Bi", "mean": 4.9, "tensor": [[4.98, 0, 0.18], [0, 6.49, 0], [-0.18, 0, 3.24]]}, {"site": "S1", "mean": -2.92, "tensor": [[-2.87, 0, 0.83], [0, -3.35, 0], [0.57, 0, -2.55]]}, {"site": "S2", "mean": -1.98, "tensor": [[-2.11, 0, -1.01], [0, -3.14, 0], [-0.39, 0, -0.69]]}]}, "ground_state": {"method": "r²SCAN+rVV10", "program": "dft", "energy_above_hull_meV_per_atom": 48, "magnetic_order": "none"}, "notes_on_the_results": {"notes": ["Light that passes straight through the layers has indices of 2.985 and 3.158, which differ by 0.173.", "Where the gap without exact exchange is narrow or closed, as it is here, HSE06's electronic permittivity can be far off. In our test on PbS, as HSE06 relaxed it, it was 24% too low.", "The remaining notes are on the crystal's structure and ground state.", "Another structure of this formula, one from the Materials Project in space group C2/m too but with its atoms arranged differently, lies 36 meV per atom below the crystal."]}, "run_times": {"this_property": ["HSE06 single point (6 atoms, 36 k-points): 8 s on 16 vCPUs (Intel Xeon).", "HSE06 DFPT permittivity and Born charges with their ground state (6 atoms, 36 k-points, further k-points of its own for the field's response): 3.2 min on 16 vCPUs (Intel Xeon).", "Together these used 53 vCPU-minutes."]}}